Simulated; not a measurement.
{"formula": "Cs2ThBr5Cl", "space_group": "I4mm", "property": "refractive index and optical absorption", "method": {"name": "r²SCAN+rVV10 by independent particles, moved to HSE06's gap, without excitons, local fields, phonons or spin–orbit coupling", "program": "dft", "known_error": "In our tests on 54 crystals with direct gaps over 1.2 eV, it missed the refractive index measured below the gap by 3% on average, while Abbe numbers were about a quarter too high, and absorption near the edge was often only half the measured."}, "notes": ["The onsets rest on HSE06's gap, which is too narrow in such halides, and leave out excitons, which lower a real edge and so take back part of that error. In our tests on five, that gap lay from 1.5 eV under the measured edge of absorption to 0.3 above it.", "The remaining notes are on the crystal's structure and ground state.", "The gap of a halide in r²SCAN+rVV10 is typically 25 to 35% too narrow, by our tests.", "With spin–orbit coupling a gap in r²SCAN+rVV10 is usually too narrow, so it needn't be nearer the real one than the gap without."], "caution": "Some of these results are doubtful; see the notes after them.", "values": {"refractive_index_at_long_wavelengths": 1.8, "electronic_permittivity": 3.23, "refractive_index_at_589_nm": 1.83, "refractive_index_at_589_nm_by_polarisation": {"across c": 1.84, "along c": 1.82}, "birefringence_at_long_wavelengths": 0.013, "birefringence_at_589_nm": 0.015, "abbe_number": 32, "onset_of_direct_absorption_at_1_per_μm_eV": 5.47, "onset_above_band_gap_eV": 0.23, "onset_of_direct_absorption_at_10_per_μm_eV": 5.56, "direct_absorption_at_589_nm_per_μm": 0, "efficiency_of_an_ideal_solar_cell_0.5_μm_thick_by_direct_absorption_percent": 0.0}, "structure": {"cell": {"a": 7.837, "c": 10.956}, "sites": [["Cs", "4b", 0, 0.5, 0], ["Th", "2a", 0, 0, 0.2479], ["Br", "2a", 0, 0, 0.5063], ["Br", "8c", 0.2557, 0.2557, 0.2512], ["Cl", "2a", 0, 0, 0.0048]], "relaxed_in": "r²SCAN+rVV10", "starting_structure": "a calculated one from the Alexandria database"}, "ground_state": {"method": "r²SCAN+rVV10", "program": "dft", "energy_above_hull_meV_per_atom": 10, "magnetic_order": "none"}, "notes_on_the_results": {"notes": ["Every transition is moved up by 0.75 eV, which makes the least direct gap 5.24 eV, as in HSE06. That is also its band gap.", "The transition across r²SCAN+rVV10's least direct gap, at Γ, is forbidden or nearly so: its Kane energy 2|p|²/m is under 0.01 eV. The first transition at that point whose mean Kane energy is 1 eV or more lies 0.30 eV higher.", "The polarisations' onsets lie close together: their spread, from where one reaches 1 per μm to where all do, is 0.03 eV.", "Up to 12 eV, the mean ε₂, smoothed by 0.1 eV, has peaks of 3.9 at 6.5 eV, 4.4 at 8.6 eV and 4.7 at 9.8 eV.", "Spin–orbit coupling, which is left out, narrows the least direct gap by 0.13 eV, and may move the onsets by as much."]}, "run_times": {"this_property": ["HSE06 single point with band energies (9 atoms, 16 k-points, bands at 2 k-points): 16 s on 16 vCPUs (Intel Xeon).", "r²SCAN+rVV10 single point with independent-particle optics (9 atoms, 75 k-points, 105 bands, k·p interpolation between the k-points): 53 s on 4 vCPUs (Intel Xeon).", "r²SCAN+rVV10 single point with independent-particle optics (9 atoms, 75 k-points, 1 k-point for the optics, 39 empty bands): 30 s on 4 vCPUs (Intel Xeon).", "Together these used 9.8 vCPU-minutes."]}}